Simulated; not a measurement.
{"formula": "CaMn(SeO4)2", "space_group": "I-4m2", "property": "lattice thermal conductivity", "of": {"temperature_K": 300}, "method": {"name": "the phonons' Boltzmann equation with three-phonon, four-phonon and isotope scattering but none by spins, and wave-like tunnelling between branches, on forces from r²SCAN+U", "program": "The DFT code, phono3py 4.13 and FourPhonon 1.3, with our own scripts for the force constants", "known_error": "In our test of r²SCAN near 300 K on 7 crystals with such strongly damped phonons, it was typically a factor of 1.4 from the measured value, and mostly too low. None of those was a metal or a magnet, or held hydrogen."}, "notes": ["The crystal is taken as perfectly ordered, and any mixing of its elements on one kind of site, as in a solid solution, would usually lower the conductivity, and greatly if their masses differ widely.", "The conductivity is a mean over directions, for the perfect lattice as it is at 0 K, whether or not that survives to this temperature.", "The force constants were fitted to the forces in 58 randomly displaced supercells, with Born charges found by perturbation theory with PBEsol+U, on the crystal as relaxed in that, with a U of 3.9 eV on Mn.", "The strongest bonds set the cubic forces' share, which says little of a loosely held atom.", "The carriers' medians are weighted by the heat that each mode carries, and that of the free path needn't be the product of the other two. These medians follow whichever modes still carry the heat, so more scattering can raise them.", "Branches are counted from the lowest at each wavevector.", "The phonons' mesh has 686 wavevectors, and a listed mode's share of the heat is that of all its equivalent wavevectors together. The modes nearest Γ also stand for the longer waves that the mesh misses, so their shares, and those of the lowest frequencies, depend on the mesh. The four-phonon rates are sampled at random, so the lifetime and share of a mode that is scattered mostly that way can be far off.", "Tunnelling between branches is in the conductivity, and is left out of the shares of the heat and of the medians.", "An element's sites are numbered in the order in which the structure lists them.", "The heat capacity and the diffusivity too are the vibrations' alone.", "Wavevectors q are in the reciprocal axes of the conventional cell.", "The remaining notes are on the crystal's structure and ground state.", "In our tests on oxides of divalent Mn or Ni, the gap in r²SCAN with a U was mostly too narrow, by up to 1.8 eV.", "r²SCAN+U can choose the wrong magnetic order, or give one to a crystal that really has none."], "caution": "Some of these results are doubtful; see the notes after them.", "structure": {"cell": {"a": 7.098, "c": 6.198}, "sites": [["Ca", "2a", 0, 0, 0], ["Mn", "2c", 0, 0.5, 0.25], ["Se", "2b", 0, 0, 0.5], ["Se", "2d", 0, 0.5, 0.75], ["O", "8i", 0.1825, 0, 0.6647], ["O", "8i", 0.3224, 0, 0.0802]], "relaxed_in": "r²SCAN+U (U = 1.7 eV on Mn)", "starting_structure": "a calculated one from the Alexandria database"}, "values": {"conductivity_W_per_m_K": 1.6, "conductivity_by_axis_W_per_m_K": {"a": 1.5, "b": 1.5, "c": 1.9}, "isotopically_pure_conductivity_W_per_m_K": 1.6, "conductivity_in_100_nm_grains_W_per_m_K": 1.5, "conductivity_by_axis_within_one_100_nm_grain_W_per_m_K": {"a": 1.4, "b": 1.4, "c": 1.8}, "frequency_below_which_heat_is_carried_in_100_nm_grains_cm-1": {"50%": 82, "90%": 307}, "percent_of_heat_by_the_lowest_three_branches_in_100_nm_grains": 52, "lattice_thermal_diffusivity_mm2_per_s": 0.69, "isochoric_heat_capacity_MJ_per_m3_K": 2.37, "heat_carriers": {"median_free_path_nm": 3.8, "median_speed_km_per_s": 2.3, "median_lifetime_ps": 1.4, "percent_of_heat_capacity_that_carries_half_the_heat": 1.8}, "frequency_below_which_heat_is_carried_cm-1": {"50%": 69, "90%": 297}, "percent_of_heat_by_frequency_cm-1": {"0 to 50": 32, "50 to 100": 31, "100 to 150": 16, "150 to 200": 5, "200 to 250": 4, "250 to 300": 3, "300 to 350": 2, "350 to 400": 3, "over 400": 4}, "percent_of_heat_by_branch": {"1": 25, "2": 17, "3": 15, "4": 5, "5": 4, "6": 3, "7 to 36": 31}, "modes_that_carry_the_most_heat": [{"branch": 1, "at": "q = (1/7, 0, 0)", "equivalent_wavevectors": 4, "frequency_cm-1": 11, "speed_km_per_s": 1.7, "lifetime_ps": 88, "percent_of_heat": 5.5}, {"branch": 3, "at": "q = (1/7, 0, 1/7)", "equivalent_wavevectors": 8, "frequency_cm-1": 64, "speed_km_per_s": 6.0, "lifetime_ps": 2.8, "percent_of_heat": 4.3}, {"branch": 2, "at": "q = (1/7, 0, 0)", "equivalent_wavevectors": 4, "frequency_cm-1": 21, "speed_km_per_s": 3.1, "lifetime_ps": 16, "percent_of_heat": 3.4}, {"branch": 3, "at": "q = (0, 0, 1/7)", "equivalent_wavevectors": 2, "frequency_cm-1": 55, "speed_km_per_s": 7.0, "lifetime_ps": 5.1, "percent_of_heat": 3.3}, {"branch": 3, "at": "q = (1/7, 0, 0)", "equivalent_wavevectors": 4, "frequency_cm-1": 38, "speed_km_per_s": 5.3, "lifetime_ps": 3.6, "percent_of_heat": 2.3}, {"branch": 1, "at": "q = (1/7, 0, 1/7)", "equivalent_wavevectors": 8, "frequency_cm-1": 26, "speed_km_per_s": 2.5, "lifetime_ps": 7.1, "percent_of_heat": 1.9}, {"branch": 2, "at": "q = (1/7, 0, 1/7)", "equivalent_wavevectors": 8, "frequency_cm-1": 36, "speed_km_per_s": 3.3, "lifetime_ps": 4.0, "percent_of_heat": 1.9}, {"branch": 1, "at": "q = (2/7, 1/7, 1/7)", "equivalent_wavevectors": 16, "frequency_cm-1": 44, "speed_km_per_s": 2.9, "lifetime_ps": 3.0, "percent_of_heat": 1.5}], "heat_capacity_weighted_anharmonic_linewidth_percent_of_frequency": 5.7, "cubic_forces_at_classical_thermal_displacements_percent_of_harmonic": 16, "four_phonon_percent_of_heat_carrying_phonons_scattering": 19, "tunnelling_percent_of_conductivity": 26}, "ground_state": {"method": "r²SCAN+U", "program": "dft", "energy_above_hull_meV_per_atom": 65, "magnetic_order": "antiferromagnetic"}, "notes_on_the_results": {"notes": ["The forces are those of the antiferromagnetic state that was calculated, at 0 K. Its spins then have less symmetry than the crystal, so the fit averages the force constants over their domains, and misses the harmonic forces by 1.0%. Heat that the spins carry is left out, and so is their scattering of phonons. That scattering would lower the lattice's part, above all where the spins are disordered. In our test at 300 K, MnF₂, MnO and MnTe, and NiO and Fe₂O₃ with a U, came out at 0.7 to 1.4 times their measured conductivities, but Cr₂O₃ at 3.4 times.", "The conductivity would be 22% higher without four-phonon scattering, and 1% lower in the relaxation-time approximation.", "Our own correction for the longest sound waves, which phono3py's mesh samples poorly, gives 9% of the conductivity.", "The grains' walls are taken to scatter every phonon. The conductivity in grains includes 0.43 W/(m K) of tunnelling, which was calculated again with the walls' scattering added to the modes' widths. The values by axis within one grain include tunnelling.", "Tunnelling isn't calculated again for the mean values without four-phonon scattering and with one isotope of each element, but is held at 0.43 W/(m K).", "By the fitted force constants, the lowest optical mode at Γ is 60 cm⁻¹, moving the atoms mostly perpendicular to c, with 100% of its kinetic energy on O (55% on O2 and 45% on O1); and the lowest mode of the waves that double the cell, at q = (1/2, 0, 1/2), is 51 cm⁻¹, moving the atoms mostly perpendicular to c, with 57% of its kinetic energy on O (29% on O2 and 28% on O1), 24% on Se (15% on Se1) and 12% on Ca. A mode can be low because its atoms are heavy, so these shares needn't show which atom is held most loosely.", "At 300 K its phonons are strongly damped. Heat then also shifts their frequencies, which is left out, and can change the value by a third or more.", "A separate calculation of its harmonic spectrum, by frozen waves, found no imaginary mode at its own wavevectors."]}, "run_times": {"this_property": ["Drawing of randomly displaced supercells: 2 s on 4 vCPUs (AMD EPYC).", "r²SCAN+U single point, 62 runs (spin-polarised): from 13 s (72 atoms, 4 k-points) to 62 s (120 atoms, 6 k-points) on 16 vCPUs (AMD EPYC), summing to 34 min.", "PBEsol+U single point (24 atoms, 32 k-points, spin-polarised): 16 s on 4 vCPUs (AMD EPYC).", "PBEsol+U single point (24 atoms, 120 k-points, spin-polarised): 15 s on 16 vCPUs (AMD EPYC).", "PBEsol+U relaxation (24 atoms, 32 k-points, spin-polarised, 6 steps): 14 s on 16 vCPUs (AMD EPYC).", "PBEsol+U single point with band energies, 2 runs (24 atoms, 120 k-points, spin-polarised): 18 s (bands at 14 k-points) and 30 s (bands at 57 k-points) on 16 vCPUs (AMD EPYC).", "PBEsol+U DFPT permittivity and Born charges with their ground state (24 atoms, 32 k-points, further k-points of its own for the field's response, spin-polarised): 33 s on 16 vCPUs (AMD EPYC).", "phono3py and FourPhonon, phonon Boltzmann transport with three-phonon scattering and randomly sampled four-phonon processes, after a fit of force constants to given forces (12 atoms, 686 three-phonon q-points): 4.2 min on 16 vCPUs (Intel Xeon).", "Together these used 11 vCPU-hours."]}}